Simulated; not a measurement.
{"formula": "Sb", "space_group": "R-3m", "property": "relaxed structure and ground state", "method": {"name": "r²SCAN+rVV10", "program": "dft", "spin_orbit_shift_from": {"band gap": "r²SCAN+rVV10+SOC"}, "in_general": "The crystal is relaxed with density functional theory in a plane-wave PAW code, using r²SCAN+rVV10, with spin. That is r²SCAN, a meta-GGA functional, with the nonlocal rVV10 term for dispersion forces. DFT starts from a learned potential's guess (PET-MAD or PET-OMat) where that lies near the starting structure, and from the starting structure too where the guess goes far. A few collinear magnetic orders are tried wherever a moment survives, and the relaxation keeps the starting symmetry unless such an order lowers it. All this is at 0 K, for perfectly ordered crystals, without zero-point energy, spin–orbit coupling or a Hubbard U."}, "structure": {"cell": {"a": 4.328, "c": 11.342}, "sites": [["Sb", "6c", 0, 0, 0.2333]], "relaxed_in": "r²SCAN+rVV10", "starting_structure": "a measured one from the Crystallography Open Database", "before_relaxation": {"space_group": "R-3m", "cell": {"a": 4.308, "c": 11.274}, "sites": [["Sb", "6c", 0, 0, 0.2335]]}}, "values": {"volume_Å3_per_atom": 30.66, "density_g_per_cm3": 6.59, "formation_energy_eV_per_atom": 0.0, "cohesive_energy_eV_per_atom": 2.8, "band_gap_eV": 0.0, "formation_energy_with_spin_orbit_eV_per_atom": 0.0, "band_gap_with_spin_orbit_eV": 0.0, "magnetic_order": "none"}, "measured": ["Measured at 299 K: a = 4.308 Å and c = 11.274 Å (Schiferl and Barrett, Journal of Applied Crystallography, 1969; COD 9009655). The relaxed volume is 1.5% larger. In the measured cell, the relaxed fractional coordinates put every atom within 0.01 Å of its measured place."], "notes_on_the_results": {"notes": ["Relaxed Sb: space group R-3m, 2 atoms in the primitive cell, 30.66 Å³ per atom, 6.59 g/cm³", "Neighbours: Sb has 6 Sb (3 at 2.92 and 3 at 3.38 Å) [octahedron, uneven bonds, angles 80 to 96°].", "The strongest bonds, judged by their lengths, form layers, and the shortest contact between those is Sb–Sb at 3.38 Å.", "Formation energy: 0.000 eV per atom, from rhombohedral Sb (space group R-3m).", "Magnetism: no moments survive from a start with parallel spins.", "Band gap (r²SCAN+rVV10): none, as the valence and conduction bands overlap, by at least 0.34 eV. The density of states at the Fermi level, averaged over about 0.1 eV, is 0.07 per eV per atom.", "Band gap in r²SCAN+rVV10, with spin–orbit coupling: none, as the valence and conduction bands overlap by at least 0.24 eV. Without it there is none, as they overlap by at least 0.34 eV. The two overlaps come from different k-points, so a change in them needn't all be the coupling's. The coupling hardly changes the density of states at the Fermi level.", "In r²SCAN+rVV10 the coupling hardly changes the formation energy."]}, "run_times": {"this_calculation": ["r²SCAN+rVV10 single point (2 atoms, 162 k-points, spin-polarised): 13 s on 4 vCPUs (AMD EPYC).", "r²SCAN+rVV10 relaxation, 2 runs (2 atoms): 29 s (320 k-points, 7 steps) and 57 s (12×12×12 k-mesh, 6 steps) on 4 vCPUs (AMD EPYC).", "r²SCAN+rVV10 relaxation (2 atoms, 15×15×15 k-mesh, 5 steps): 18 s on 16 vCPUs (Intel Xeon).", "r²SCAN+rVV10 single point with band energies, 3 runs (2 atoms, 9×9×9 k-mesh): from 4 s (bands at 26 k-points) to 9 s (bands at 360 k-points) on 4 vCPUs (AMD EPYC), summing to 18 s.", "r²SCAN+rVV10 single point with band energies (2 atoms, 9×9×9 k-mesh, bands at 1,315 k-points): 22 s on 16 vCPUs (Intel Xeon).", "r²SCAN+rVV10 single point with density of states (2 atoms, 13×13×13 k-mesh): 25 s on 4 vCPUs (Intel Xeon).", "r²SCAN+rVV10+SOC single point with density of states (2 atoms, 13×13×13 k-mesh): 38 s on 16 vCPUs (Intel Xeon).", "r²SCAN+rVV10+SOC single point with band energies (2 atoms, 13×13×13 k-mesh, bands at 10 k-points): 23 s on 16 vCPUs (Intel Xeon).", "Together these used 36 vCPU-minutes."]}}